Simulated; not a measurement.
{"formula": "Cs2SeO4", "space_group": "Pnma", "property": "orbital make-up of the electronic states", "method": {"name": "r²SCAN, with Löwdin's projections of the states", "program": "our DFT code", "known_error": "In our tests on 61 crystals, our DFT code and VASP agreed within 0.05 eV on a centre and 1 point on a share nine times in ten, but another choice of orbitals often changes a share by 10 to 60% of itself, and typically moves a centre by 0.1 eV, or by 0.3 for an early metal's d and 0.7 for a metal's p."}, "notes": ["Our DFT code projects the states on free atoms' orbitals, made orthogonal by Löwdin's method, and our own script averages over energy, so counts and shares are approximate.", "A shell's centre is the mean energy of the middle 80% of its filled states, over all its element's atoms, and its marks are the means around their 10% and 90% points. Its count includes its share of the bonds, so a formally empty shell has one too.", "What a shell has below the lowest energy that is counted, as in the 2s bands of N, O and F, is left out, so its count can be short.", "Energies are from the valence-band top, and states are counted down to −12 eV, or −17 for Cs 5p. A shell may have gaps between its marks, so its centre is a mean and needn't be a level. Weight in a distant band can pull a mark far out, and the centre too.", "The shares of the highest filled and the lowest empty state are means over any states that are degenerate with them. Those within 0.3 eV can differ, since a flatter band nearby can outweigh that state.", "The empty d shell of Cs isn't projected on, so the other atoms' shares take in part of that weight.", "These states are calculated without spin–orbit coupling, which would split Cs 5p and Se 4p.", "The remaining notes are on the crystal's structure and ground state.", "The gap in r²SCAN is typically 20 to 30% too narrow, by our tests."], "caution": "Some of these results are doubtful; see the notes after them.", "structure": {"cell": {"a": 8.415, "b": 6.436, "c": 11.296}, "sites": [["Cs", "4c", 0.0114, 0.25, 0.2028], ["Cs", "4c", 0.3264, 0.25, 0.9094], ["Se", "4c", 0.2649, 0.25, 0.5808], ["O", "4c", 0.2011, 0.25, 0.4422], ["O", "4c", 0.4605, 0.25, 0.5858], ["O", "8d", 0.1955, 0.0405, 0.6477]], "relaxed_in": "r²SCAN", "starting_structure": "a measured one from the Crystallography Open Database"}, "values": {"filled_shells": {"Cs 5p": {"electrons_per_atom": 5.9, "centre_eV": -5.91, "lower_mark_eV": -6.3, "upper_mark_eV": -5.0}, "Se 4p": {"electrons_per_atom": 1.4, "centre_eV": -4.57, "lower_mark_eV": -5.8, "upper_mark_eV": -3.7}, "O 2p": {"electrons_per_atom": 5.0, "centre_eV": -1.55, "lower_mark_eV": -5.2, "upper_mark_eV": -0.1}}, "shares_within_0.3_eV_of_the_valence_band_top_percent": {"O 2p": 98, "the rest": 2}, "shares_within_0.3_eV_of_the_conduction_band_bottom_percent": {"O 2p": 26, "the rest": 74}, "shares_of_the_highest_filled_state_percent": {"O 2p": 98, "the rest": 2}, "shares_of_the_lowest_empty_state_percent": {"O 2p": 23, "the rest": 77}}, "ground_state": {"method": "r²SCAN", "program": "our DFT code", "energy_above_hull_meV_per_atom": 0, "magnetic_order": "none"}, "notes_on_the_results": {"notes": ["The highest energy at which Cs 5p holds most of the states is −5.47 eV, and the next band begins 0.70 eV above that.", "The rest of the states lies in shells that aren't named, such as most elements' outer s, or in no orbital, as between the atoms. At the conduction-band bottom it is so large that the named shells are a poor description. Most metals' empty p shells aren't projected on, so their neighbours' counts and shares take in part of that weight.", "The remaining notes are on the crystal's structure and ground state.", "Learned potentials relaxed some other structures of this formula and put them higher, and DFT didn't calculate them, so one may still be lower."]}, "run_times": {"this_property": ["Our DFT code, r²SCAN single point with density of states (28 atoms, 36 k-points, 315-point k-mesh for the density of states): 46 s on 16 vCPUs (AMD EPYC)."]}}